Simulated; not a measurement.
{"formula": "Ta2VS6", "space_group": "Cm", "property": "magnetic ground state among collinear orders", "method": {"name": "r²SCAN+rVV10", "program": "dft", "known_error": "On insulators without a U in our tests, it told rightly whether a magnet has a net moment or is an antiferromagnet in 124 of 135, missed measured ordered moments by 0.4 μB on average, and gave an order to 9 of 22 that really have none. Its competing phases and elements may have used one too. Put on one zero, their energies agreed within 0.13 meV per atom in nine of ten, but about one magnetic run in fifty ended in another state."}, "notes": ["The moments are spins alone, and a site's is that within a sphere whose radius is about 0.4 of its atom's shortest bond.", "A label such as S1 counts that element's sites, in the structure's order.", "The values with spin–orbit coupling rest on a further run, with no atom moved and the spins started along c. All the others leave it out.", "Without a U, the gap in r²SCAN+rVV10 of a compound with moments on an open d shell can be several times too narrow."], "caution": "Some of these results are doubtful; see the notes after them.", "structure": {"cell": {"a": 5.707, "b": 9.878, "c": 6.416, "beta": 107.26}, "sites": [["Ta", "4b", 0, 0.1667, 0], ["V", "2a", 0.5002, 0, 0.0005], ["S", "2a", 0.7457, 0, 0.7504], ["S", "2a", 0.9126, 0, 0.2508], ["S", "4b", 0.2524, 0.1644, 0.7503], ["S", "4b", 0.4193, 0.1645, 0.2506]], "relaxed_in": "r²SCAN+rVV10", "starting_structure": "a calculated one, made by putting other elements into a structure from the Materials Project or the Crystallography Open Database and relaxing it with the learned potential PET-OMat"}, "values": {"magnetic_order": "antiferromagnetic", "kind_of_order_is_decided_in_this_method": true, "net_moment_μB_per_formula_unit": 0.0, "site_moments_μB": {"Ta": [0.09, -0.09], "V": [1.41, -1.41], "S1": [0.02, -0.02], "S2": [0.02, -0.02], "S3": [0.03, -0.03], "S4": [0.03, -0.03]}, "with_spin_orbit": {"sizes_of_spin_moments_μB": {"V": 1.41}}, "without_it_on_the_same_k_points": {"sizes_of_spin_moments_μB": {"V": 1.41}}, "list_of_orders": [{"order": "the ground state's order (spins opposed in 2/3 of the V–V pairs at 5.71 Å, none at 6.43 Å and half at 7.23 Å)", "energy_meV_per_magnetic_atom": -38}, {"order": "spins opposed in 2/3 of the V–V pairs at 5.71 Å, half at 6.43 Å and none at 7.23 Å", "energy_meV_per_magnetic_atom": -37}, {"order": "spins opposed in 2/3 of the V–V pairs at 5.71 Å, all at 6.43 Å and none at 7.23 Å", "energy_meV_per_magnetic_atom": -34}, {"order": "spins opposed in 2/3 of the V–V pairs at 5.71 Å, all at 6.43 Å and all at 7.23 Å", "energy_meV_per_magnetic_atom": -33}, {"order": "parallel spins", "energy_meV_per_magnetic_atom": 0}]}, "ground_state": {"method": "r²SCAN+rVV10", "program": "dft", "energy_above_hull_meV_per_atom": 17}, "notes_on_the_results": {"notes": ["By their coarse meshes of k-points, the list's energies can be several meV off.", "The crystal lies 17 meV per atom above another structure of this formula, one from Alexandria in space group C2/m.", "Spins are opposed in 2/3 of the V–V pairs at 5.71 Å and in none at 6.42 Å.", "This is the lowest state found from 14 collinear starts. The list's distances and energies, per V, are from rougher runs with fewer k-points, on the structure relaxed from parallel spins. With the two compared states relaxed and with the full k-points, this state lies 40 meV per V below parallel spins. The list leaves out further states, from −33 up. In the list, the state at 0 is a metal.", "By our own fit to the orders' energies, the V–V pairs at 5.71 Å favour opposed spins, yet this order has 1/3 of them parallel. So a non-collinear order, which this search leaves out, is likely to be lower."]}}